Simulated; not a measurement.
{"formula": "LaCuNb2O7Cl", "space_group": "P4/mmm", "property": "band gap", "method": {"name": "HSE06, without phonons or spin–orbit coupling", "program": "dft", "known_error": "In our tests on nine magnetic oxides of copper, HSE06's gap was always wider than the measured one, by 1.4 eV on average."}, "notes": ["Whether the gap is direct is judged in the zone of the magnetic cell, which is twice as large as the crystal's primitive cell and folds its bands.", "Excitations within a partly filled d shell can absorb light far below this gap.", "The remaining notes are on the crystal's structure and ground state.", "A real form can lie above another if it is made at high pressure or temperature. DFT can also misrank two forms, as r²SCAN puts rutile above anatase, and hcp Co above bcc.", "r²SCAN can choose the wrong magnetic order, or give one to a crystal that really has none."], "caution": "The crystal's structure or ground state is in some doubt; see the notes after the results.", "structure": {"cell": {"a": 3.866, "c": 11.746}, "sites": [["La", "1a", 0, 0, 0], ["Cu", "1d", 0.5, 0.5, 0.5], ["Nb", "2h", 0.5, 0.5, 0.1937], ["O", "1c", 0.5, 0.5, 0], ["O", "2h", 0.5, 0.5, 0.345], ["O", "4i", 0, 0.5, 0.1561], ["Cl", "1b", 0, 0, 0.5]], "relaxed_in": "r²SCAN", "starting_structure": "a calculated one from the Materials Project"}, "values": {"band_gap_eV": 2.52, "gap_type": "direct", "least_direct_gap_eV": 2.52, "sizes_of_the_largest_moments_within_atomic_spheres_μB": {"Cu": 0.72}}, "ground_state": {"method": "r²SCAN", "program": "dft", "energy_above_hull_meV_per_atom": 47, "band_gap_eV": 0.85, "magnetic_order": "antiferromagnetic"}, "notes_on_the_results": {"notes": ["The remaining notes are on the crystal's structure and ground state.", "Another structure of this formula, one from the Materials Project in space group Pbam, lies 17 meV per atom below the crystal."]}, "run_times": {"this_property": ["HSE06 single point with band energies (24 atoms, 18 k-points, bands at 7 k-points, spin-polarised): 42 s on 16 vCPUs (AMD EPYC)."]}}